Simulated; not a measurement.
{"formula": "ZnAl4S7", "space_group": "Pmn2_1", "property": "Bader charges", "method": {"name": "r²SCAN+rVV10, with Bader's analysis of the density", "program": "our DFT code", "known_error": "In our tests on over 100 crystals, our DFT code's and VASP's mean charges of an element differed by 0.01 e in the median, and by about 0.3 e at most, in perchlorates, where our DFT code's match a calculation with all the electrons."}, "notes": ["Sites are numbered by element in the order of the structure's list, and are given only where an element's atoms differ by 0.05 e or more.", "A Bader charge is not an oxidation state: in a salt it's usually smaller, and in an alloy it also counts how the atoms share the space.", "Our own script averages the atoms' charges, and gives any maximum of the density on a bond between two like atoms of a non-metal or metalloid to those atoms.", "The remaining notes are on the crystal's structure and ground state.", "The gap in r²SCAN+rVV10 is typically 20 to 30% too narrow, by our tests."], "values": {"mean_charges_e": {"Zn": 0.96, "Al": 2.35, "S": -1.48}, "charges_of_unlike_sites_e": {"S1": -1.35, "S2": -1.51, "S3": -1.39, "S4": -1.59}, "mean_basin_volumes_Å3": {"Zn": 16.2, "Al": 5.2, "S": 33.7}}, "structure": {"cell": {"a": 14.886, "b": 6.386, "c": 6.079}, "sites": [["Zn", "2a", 0, 0.2528, 0], ["Al", "4b", 0.1247, 0.3486, 0.4617], ["Al", "4b", 0.2431, 0.8255, 0.4611], ["S", "2a", 0, 0.166, 0.3577], ["S", "4b", 0.1219, 0.6708, 0.3404], ["S", "4b", 0.1299, 0.3292, 0.8344], ["S", "4b", 0.2473, 0.1646, 0.3388]], "relaxed_in": "r²SCAN+rVV10", "starting_structure": "a calculated one from the Materials Project"}, "ground_state": {"method": "r²SCAN+rVV10", "program": "our DFT code", "energy_above_hull_meV_per_atom": 102, "magnetic_order": "none"}, "notes_on_the_results": {"notes": ["The basins leave out 5% of the cell, where the density is under 0.001 electrons per bohr³."]}, "run_times": {"this_property": ["Our DFT code, r²SCAN+rVV10 single point with Bader charges (24 atoms, 72 k-points): 34 s on 16 vCPUs (AMD EPYC)."]}}